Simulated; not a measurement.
{"series": "Al(Me-amd)(CH3)2* (Me-amd is N,N'-dimethylacetamidinate, C4H9N2), on the clean faces of conductors", "what_changes": "the face", "about": "These values are gathered from the members' own records, and the series may have further members that aren't given here. A pair of members is compared in the methods that have both. The methods disagree on it if two put it in opposite orders, each by more than any stated margin, and it's otherwise too close to tell if one is within that margin. Signs are counted likewise. A percentage is null where the mean size is within the margin. Agreement between methods doesn't show that they're right.", "quantities": [{"quantity": "the energy of Al(Me-amd)(CH3)2(g) → Al(Me-amd)(CH3)2*, in eV", "methods_and_checks": ["Plane-wave PAW DFT. rev-vdW-DF2 made the structures and vibrations, from starts that learned potentials proposed, and r²SCAN+rVV10, optB88-vdW and RPBE are single points on those structures. optB88-vdW is close kin to rev-vdW-DF2, so their agreement shows little, and RPBE has no dispersion, so it binds large fragments too weakly. A star marks what is adsorbed. Each fragment is alone in its cell on a clean face, where a film that grows is crowded and rough. Energies are electronic, with no zero-point energy unless they say so. Against 9 binding energies of H, O and small molecules on Ru, Rh and Ir, derived from measurements, the mean absolute error was 0.33 eV (29% of the mean size) in rev-vdW-DF2, 0.49 (43%) in r²SCAN+rVV10, 0.33 (29%) in optB88-vdW and 0.29 (25%) in RPBE. In rev-vdW-DF2, all of them were too strong. RPBE's error is mostly that of NH₃ and two alkanes, which it binds too weakly or not at all. In rev-vdW-DF2, 7 differences between them of over 0.2 eV (0.61 on average) were 25% off, and 100% had the right sign. So rev-vdW-DF2 missed our pass mark (0.2 eV and 25%, with differences under 50% off and 85% right in sign). Trends between faces are barely tested. No measured case had a halogen, a precursor or a large ligand, or was on Mo or a compound. In all 26 whole reactions that were checked against tabulated enthalpies (of metal halides, carbonyls and RuO₄), all four methods put the way from the gaseous precursor to the film too far uphill, by a mean 1.6 to 1.9 eV a molecule (47% to 57% of the mean size). Their spread doesn't show this error, and how it's shared among the steps is unknown."], "members": [{"member": "Al₃Sc(111)", "rev-vdW-DF2": -1.32, "r²SCAN+rVV10": -1.37, "optB88-vdW": -1.4, "RPBE": 0.33}, {"member": "Co(0001)", "rev-vdW-DF2": -1.66, "r²SCAN+rVV10": -1.9, "optB88-vdW": -1.74, "RPBE": 0.51}, {"member": "CoAl(110)", "note": "It is 0.14 eV higher in rev-vdW-DF2 in the lowest pose found with no bond past the usual limit.", "rev-vdW-DF2": -1.98, "r²SCAN+rVV10": -2.34, "optB88-vdW": -1.85, "RPBE": 0.02}, {"member": "Cu(111)", "rev-vdW-DF2": -0.95, "r²SCAN+rVV10": -1.39, "optB88-vdW": -1.07, "RPBE": 1.02}, {"member": "IrAl(110)", "rev-vdW-DF2": -1.98, "r²SCAN+rVV10": -2.25, "optB88-vdW": -2.0, "RPBE": -0.16}, {"member": "Ni(111)", "rev-vdW-DF2": -1.8, "r²SCAN+rVV10": -2.11, "optB88-vdW": -1.9, "RPBE": 0.36}, {"member": "NiAl(100)", "note": "In DFT 1 of its 6 starts didn't stay whole, and the lowest of those became Al(Me-amd)(CH3)* + CH3*, so this minimum may be a high and short-lived one, whose energy is no guide to how strongly the face binds it.", "rev-vdW-DF2": -3.07, "r²SCAN+rVV10": -3.34, "optB88-vdW": -3.16, "RPBE": -1.04}, {"member": "NiAl(110)", "rev-vdW-DF2": -1.38, "r²SCAN+rVV10": -1.54, "optB88-vdW": -1.47, "RPBE": 0.41}, {"member": "Ni₂Al₃(10-11)", "rev-vdW-DF2": -2.27, "r²SCAN+rVV10": -2.42, "optB88-vdW": -2.42, "RPBE": -0.51}, {"member": "Rh(111)", "note": "In DFT 1 of its 5 starts didn't stay whole, and the lowest of those became Al(Me-amd)(CH3)* + CH3*, so this minimum may be a high and short-lived one, whose energy is no guide to how strongly the face binds it.", "rev-vdW-DF2": -2.5, "r²SCAN+rVV10": -3.02, "optB88-vdW": -2.49, "RPBE": -0.13}, {"member": "RhAl(110)", "rev-vdW-DF2": -1.67, "r²SCAN+rVV10": -1.89, "optB88-vdW": -1.72, "RPBE": 0.22}, {"member": "Ru(0001)", "note": "It is 0.16 eV higher in rev-vdW-DF2 in the lowest pose found with no bond past the usual limit. In DFT 2 of its 6 starts didn't stay whole, and the lowest of those became Al(Me-amd)(CH3)* + CH3*, so this minimum may be a high and short-lived one, whose energy is no guide to how strongly the face binds it.", "rev-vdW-DF2": -2.69, "r²SCAN+rVV10": -3.17, "optB88-vdW": -2.48, "RPBE": -0.01}, {"member": "Ru(10-11)", "note": "In DFT 4 of its 5 starts didn't stay whole, and the lowest of those became Al(Me-amd)(CH3)* + CH3*, so this minimum may be a high and short-lived one, whose energy is no guide to how strongly the face binds it.", "rev-vdW-DF2": -3.11, "r²SCAN+rVV10": -3.62, "optB88-vdW": -2.92, "RPBE": -0.42}, {"member": "Ru(10-15)", "note": "In DFT 5 of its 7 starts didn't stay whole, and the lowest of those became Al(Me-amd)(CH3)* + CH3*, so this minimum may be a high and short-lived one, whose energy is no guide to how strongly the face binds it.", "rev-vdW-DF2": -3.15, "r²SCAN+rVV10": -3.68, "optB88-vdW": -2.9, "RPBE": -0.36}, {"member": "RuAl(100)", "rev-vdW-DF2": -1.87, "r²SCAN+rVV10": -1.91, "optB88-vdW": -1.94, "RPBE": 0.04}, {"member": "RuAl(110)", "note": "In DFT 1 of its 5 starts didn't stay whole, and the lowest of those became Al(Me-amd)(CH3)* + CH3*, so this minimum may be a high and short-lived one, whose energy is no guide to how strongly the face binds it.", "rev-vdW-DF2": -2.09, "r²SCAN+rVV10": -2.47, "optB88-vdW": -2.05, "RPBE": 0.04}, {"member": "η₂-CuAl(001)", "rev-vdW-DF2": -1.91, "r²SCAN+rVV10": -1.99, "optB88-vdW": -2.12, "RPBE": -0.1}, {"member": "θ-CuAl₂(001)", "note": "In DFT 1 of its 5 starts didn't stay whole, and the lowest of those became Al(Me-amd)(CH3)* + CH3*, so this minimum may be a high and short-lived one, whose energy is no guide to how strongly the face binds it.", "rev-vdW-DF2": -1.77, "r²SCAN+rVV10": -1.99, "optB88-vdW": -1.91, "RPBE": 0.0}, {"member": "θ-CuAl₂(101)", "rev-vdW-DF2": -1.37, "r²SCAN+rVV10": -1.61, "optB88-vdW": -1.47, "RPBE": 0.14}], "agreement": {"margin": 0.05, "all methods but RPBE": {"on_each_member's_sign": {"agree": 19, "disagree": 0}, "on_each_pair's_order": {"agree": 146, "disagree": 11, "too_close_to_tell": 14}}, "all methods": {"on_each_member's_sign": {"agree": 7, "disagree": 7, "too_close_to_tell": 5}, "on_each_pair's_order": {"agree": 122, "disagree": 28, "too_close_to_tell": 21}}, "r²SCAN+rVV10 against rev-vdW-DF2": {"on_each_member's_sign": {"agree": 19, "disagree": 0}, "on_each_pair's_order": {"agree": 155, "disagree": 3, "too_close_to_tell": 13}, "mean_difference": -0.288, "mean_absolute_difference_as_percent_of_the_mean_size": 14.2, "mean_absolute_difference_in_changes_between_members_as_percent_of_their_mean_size": 25.5}, "optB88-vdW against rev-vdW-DF2": {"on_each_member's_sign": {"agree": 19, "disagree": 0}, "on_each_pair's_order": {"agree": 152, "disagree": 6, "too_close_to_tell": 13}, "mean_difference": -0.0247, "mean_absolute_difference_as_percent_of_the_mean_size": 5.5, "mean_absolute_difference_in_changes_between_members_as_percent_of_their_mean_size": 19.8}, "RPBE against rev-vdW-DF2": {"on_each_member's_sign": {"agree": 7, "disagree": 7, "too_close_to_tell": 5}, "on_each_pair's_order": {"agree": 131, "disagree": 18, "too_close_to_tell": 22}, "mean_difference": 2.05, "mean_absolute_difference_as_percent_of_the_mean_size": 100.9, "mean_absolute_difference_in_changes_between_members_as_percent_of_their_mean_size": 55.7}}}]}